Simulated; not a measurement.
{"formula": "CsNaN4", "space_group": "I4_1/amd", "property": "orbital make-up of the electronic states", "method": {"name": "r²SCAN, with Löwdin's projections of the states", "program": "our DFT code", "known_error": "In our tests on 61 crystals, our DFT code and VASP agreed within 0.05 eV on a centre and 1 point on a share nine times in ten, but another choice of orbitals often changes a share by 10 to 60% of itself, and typically moves a centre by 0.1 eV, or by 0.3 for an early metal's d and 0.7 for a metal's p."}, "notes": ["Our DFT code projects the states on free atoms' orbitals, made orthogonal by Löwdin's method, and our own script averages over energy, so counts and shares are approximate.", "A shell's centre is the mean energy of the middle 80% of its filled states, over all its element's atoms, and its marks are the means around their 10% and 90% points. Its count includes its share of the bonds, so a formally empty shell has one too.", "Energies are from the Fermi level, and states are counted down to −12 eV, or −17 for Cs 5p. A shell may have gaps between its marks, so its centre is a mean and needn't be a level. Weight in a distant band can pull a mark far out, and the centre too.", "Densities of states are of both spins, and are converged to about 5%, except beside narrow peaks and in dips. Those at the Fermi level are averaged over about 0.1 eV, so beside a steep edge they take in its tail.", "The empty d shell of Cs isn't projected on, though those of Ca, Sr and Ba are. So the other atoms' figures take in part of that weight, and can read up to about a fifth higher than they would beside one of those three.", "The rest of the states lies in shells that aren't named, such as most elements' outer s, or in no orbital, as between the atoms. Most metals' empty p shells aren't projected on, so their neighbours' counts and shares take in part of that weight.", "These states are calculated without spin–orbit coupling, which would split Cs 5p.", "The remaining notes are on the crystal's structure and ground state.", "r²SCAN can give a metal moments that are too large, or that the real one lacks, and can choose the wrong order."], "caution": "Some of these results are doubtful; see the notes after them.", "structure": {"origin_choice": 2, "cell": {"a": 6.166, "c": 12.078}, "sites": [["Cs", "4a", 0, 0.75, 0.125], ["Na", "4b", 0, 0.25, 0.375], ["N", "16h", 0, 0.1552, 0.6075]], "relaxed_in": "r²SCAN", "starting_structure": "a calculated one from the Alexandria database"}, "values": {"filled_shells": {"Cs 5p": {"electrons_per_atom": 6.0, "centre_eV": -10.34, "lower_mark_eV": -10.9, "upper_mark_eV": -8.3}, "N 2p": {"electrons_per_atom": 3.4, "centre_eV": -7.5, "lower_mark_eV": -10.6, "upper_mark_eV": -2.4}}, "states_at_the_fermi_level_per_eV_per_atom": 0.33, "mean_states_per_eV_per_atom_in_ranges_from_the_fermi_level": {"−1.5 to 0 eV": 0.22, "−0.3 to 0 eV": 0.48, "0 to 0.3 eV": 0.44, "0 to 1.5 eV": 0.56}, "shares_at_the_fermi_level_percent": {"N 2p": 87, "the rest": 13}, "states_at_the_fermi_level_per_eV_per_atom_of_its_element": {"N 2p": 0.43}}, "ground_state": {"method": "r²SCAN", "program": "our DFT code", "energy_above_hull_meV_per_atom": 42, "magnetic_order": "ferromagnetic", "kind_of_order_is_decided_in_this_method": false}, "notes_on_the_results": {"notes": ["What a shell has below the lowest energy that is counted, as in the 2s bands of N, O and F, is left out, so its count can be short. That limit may run through a band here, so the marks and centres of N 2p may depend on it.", "Within 1.5 eV of the Fermi level the density of states, per eV and atom and averaged over about 0.1 eV, is highest (0.90) at +0.50 eV. It stays above half of that from +0.12 to +0.97 eV. Unaveraged, it is under 0.002, as in a gap or a very light band, from about −6.52 to −1.37 eV."]}, "run_times": {"this_property": ["Our DFT code, r²SCAN single point with density of states (12 atoms, 7×7×7 k-mesh, 12×12×12 k-mesh for the density of states, spin-polarised): 63 s on 16 vCPUs (Intel Xeon)."]}}